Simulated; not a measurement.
{"formula": "Li2Ag3PuO6", "space_group": "C2/m", "property": "refractive index and optical absorption", "method": {"name": "r²SCAN by independent particles, moved to HSE06's gap, without excitons, local fields, phonons or spin–orbit coupling", "program": "dft", "known_error": "We have no test on magnets, and in our tests on 54 other crystals with direct gaps over 1.2 eV, it missed the refractive index measured below the gap by 3% on average."}, "notes": ["In a magnet one shift for all transitions is crude, and those within an ion's own shell, which colour many such crystals, are missing. With Pu, spin–orbit coupling could lower the edge by anything from almost nothing to about 1.2 eV, and no value from this spectrum is corrected for that. If p, d or f levels of Pu form a band edge, spin–orbit coupling mixes them, which can brighten a weak or forbidden transition, though not one that parity forbids. r²SCAN misplaces the f levels of Pu, so the transitions from or to them are unreliable.", "Spin–orbit coupling, which is left out, splits a partly filled f shell, and may change the gap and this spectrum markedly.", "The onsets share the error of HSE06's gap. We have no test on such magnets, and in our tests on four magnetic dioxides of actinides HSE06 missed the measured gap by 0.3 eV on average.", "Coordinates of k are in the reciprocal axes of the conventional cell.", "The remaining notes are on the crystal's structure and ground state.", "A partly filled 5f shell has several states in r²SCAN, and a calculation can end in one that is up to 0.1 eV per atom above the lowest, with another gap and another ranking of the magnetic orders.", "r²SCAN puts the filled 5f levels of plutonium too high and the empty ones too low, so the real gap may be much wider than r²SCAN's, as it was by 1.5 to 2 eV in our tests of three dioxides.", "With spin–orbit coupling a gap in r²SCAN is usually too narrow, so it needn't be nearer the real one than the gap without.", "r²SCAN can choose the wrong magnetic order, or give one to a crystal that really has none."], "caution": "The crystal's structure or ground state is in some doubt; see the notes after the results.", "structure": {"cell": {"a": 5.341, "b": 9.221, "c": 6.505, "beta": 106.01}, "sites": [["Li", "4g", 0, 0.1668, 0], ["Ag", "2c", 0, 0, 0.5], ["Ag", "4h", 0, 0.3363, 0.5], ["Pu", "2b", 0, 0.5, 0], ["O", "4i", 0.1243, 0, 0.8287], ["O", "8j", 0.1011, 0.3399, 0.8287]], "relaxed_in": "r²SCAN", "starting_structure": "a calculated one from the Alexandria database"}, "values": {"refractive_index_at_long_wavelengths": 2.64, "electronic_permittivity": 6.98, "refractive_index_at_589_nm": 3.42, "refractive_index_at_589_nm_by_polarisation": {"along a": 3.21, "along b": 3.27, "perpendicular to the ab plane": 3.76}, "birefringence_at_long_wavelengths": 0.113, "birefringence_at_589_nm": 0.543, "abbe_number": null, "onset_of_direct_absorption_at_1_per_μm_eV": 2.05, "onset_above_band_gap_eV": 0.3, "onset_of_direct_absorption_at_10_per_μm_eV": 2.2, "direct_absorption_at_589_nm_per_μm": 2.9, "efficiency_of_an_ideal_solar_cell_0.5_μm_thick_by_direct_absorption_percent": 19.7}, "ground_state": {"method": "r²SCAN", "program": "dft", "energy_above_hull_meV_per_atom": 0, "magnetic_order": "ferromagnetic", "kind_of_order_is_decided_in_this_method": false}, "notes_on_the_results": {"notes": ["Every transition is moved up by 0.73 eV, which makes the least direct gap 1.78 eV, as in HSE06. The band gap in HSE06 is 1.75 eV, and without phonons nothing is absorbed between the two.", "The transition across r²SCAN's least direct gap, at the zone-boundary point k = (0, 1, 0), is weak: its Kane energy 2|p|²/m is 0.06 eV, as a mean over polarisations. The first transition at that point whose mean Kane energy is 1 eV or more lies 1.53 eV higher.", "The polarisations' onsets lie close together: their spread, from where one reaches 1 per μm to where all do, is 0.06 eV.", "Up to 9 eV, the mean ε₂, smoothed by 0.1 eV, has peaks of 7.0 at 2.5 eV, 4.7 at 3.3 eV and 9.5 at 5.3 eV.", "Light of 589 nm lies above the direct gap, so the index there is the real part of a complex one, which we haven't tested and which can change fast with the wavelength. The mean index doesn't rise from 656 nm to 486, where it is 3.06 and 2.94, so it has no Abbe number.", "Sunlight (AM1.5G) offers 20.9 mA/cm² above the band gap of 1.75 eV, of which a film 500 nm thick on a mirror, with no reflection at its front, absorbs 14.8. With only the radiative loss of a perfect absorber with that gap, a film's efficiency would be 19.7%.", "The remaining notes are on the crystal's structure and ground state.", "The ground state's moments on plutonium are the spins alone, without the orbital moments that spin–orbit coupling brings. The real moments on plutonium, and their order, may be quite different, or they may vanish.", "The magnetic order is undecided, since the lowest states are too close to rank with confidence.", "The gap depends on the order: in r²SCAN and on the same k-points, another state, with opposed spins and no net moment, has a gap that is 0.11 eV wider."]}, "run_times": {"this_property": ["HSE06 single point with band energies, 2 runs (12 atoms, 48 k-points, bands at 7 k-points, spin-polarised): 89 s to 3.2 min each on 16 vCPUs.", "PBEsol+U single point, 2 runs (12 atoms, 18 k-points, spin-polarised): 9 to 13 s each on 4 vCPUs (Intel Xeon).", "PBEsol+U search for the lowest filling of the orbitals (12 atoms, 18 k-points, spin-polarised, light settings): 99 s on 4 vCPUs (Intel Xeon).", "r²SCAN single point with independent-particle optics, 2 runs (12 atoms, 294 k-points, spin-polarised): 44 s (1 k-point for the optics, 28 empty bands) and 5.8 min (47 empty bands, k·p interpolation between the k-points) on 16 vCPUs (Intel Xeon).", "Together these used 3.1 vCPU-hours."]}}